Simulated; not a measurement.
{"formula": "Ru2Zn2P", "space_group": "P4/mbm", "property": "electric field gradients and quadrupole couplings", "method": {"name": "r²SCAN", "program": "dft", "known_error": "In our tests on 74 crystals, 83 quadrupole couplings of various elements lay typically 10% from the measured ones, and within 25% four times in five, though small ones can be far off."}, "notes": ["The gradients are for atoms at rest. Vzz is the tensor's principal value of largest size. A coupling is the size of eQVzz/h, for the isotope's tabulated quadrupole moment Q (Stone, IAEA, INDC(NDS)-0833, 2021)."], "caution": "Some of these results are doubtful; see the notes after them.", "structure": {"cell": {"a": 5.951, "c": 4.067}, "sites": [["Ru", "4g", 0.1585, 0.6585, 0], ["Zn", "4h", 0.3498, 0.8498, 0.5], ["P", "2a", 0, 0, 0]], "relaxed_in": "r²SCAN", "starting_structure": "a calculated one from the Alexandria database"}, "values": {"sites": {"Ru": {"Vzz_1e21_V_per_m2": -3.75, "asymmetry": 0.3, "isotope": "101Ru", "quadrupole_coupling_size_MHz": 41.7, "highest_NQR_line_MHz": 12.3}, "Zn": {"Vzz_1e21_V_per_m2": 6.88, "asymmetry": 0.65, "Vzz_axis": "at right angles to c", "isotope": "67Zn", "quadrupole_coupling_size_MHz": 20.3, "highest_NQR_line_MHz": 5.69}, "P": {"Vzz_1e21_V_per_m2": 12.1, "asymmetry": 0.0}}}, "ground_state": {"method": "r²SCAN", "program": "dft", "energy_above_hull_meV_per_atom": 63, "magnetic_order": "none"}, "notes_on_the_results": {"notes": ["At Ru and P, a coarser mesh of k-points may change the gradient by up to a quarter, or by 0.04 × 10²¹ V/m² where it is small."]}, "run_times": {"this_property": ["r²SCAN single point with electric field gradients (10 atoms, 2,816 k-points): 16 s on 16 vCPUs (AMD EPYC).", "r²SCAN single point with electric field gradients (10 atoms, 1,296 k-points): 27 s on 4 vCPUs (AMD EPYC).", "Together these used 6.1 vCPU-minutes."]}}